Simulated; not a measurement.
{"formula": "VCrGeC", "space_group": "P-3m1", "property": "magnetic ground state among collinear orders", "method": {"name": "r²SCAN", "program": "dft", "known_error": "On metals of V to Ni other than oxides and halides in our tests, it told rightly whether a magnet has a net moment or is an antiferromagnet in 82 of 96, made strong magnets' net moments 14% too large on average, and gave moments to 13 of 22 that have no magnetic order. Its competing phases and elements may have used any of our builds. Put on one zero, their energies agreed within 0.13 meV per atom in nine of ten, but about one magnetic run in fifty ended in another state."}, "notes": ["The moments are spins alone, and a site's is that within a sphere whose radius is about 0.4 of its atom's shortest bond.", "r²SCAN puts the magnetic metals Cr, Fe and Co too low in energy beside many of their compounds, so one that has been made can seem unstable, most of all where that element is among its competing phases.", "Plain r²SCAN's moments in the antiferromagnetic metals that we tested were about right where the measured ones are large, but 1 to 2 μB too high where those are about 2 μB or less. Plain r²SCAN also gives moments, small or large, to many metals that have no magnetic order."], "caution": "Some of these results are doubtful; see the notes after them.", "values": {"magnetic_order": "antiferromagnetic", "kind_of_order_is_decided_in_this_method": true, "net_moment_μB_per_formula_unit": 0.0, "site_moments_μB": {"V": [0.11, -0.11], "Cr": [2.01, -2.01], "Ge": [0.04, -0.04]}, "list_of_orders": [{"order": "the ground state's order (spins opposed in all of the Cr–Cr pairs at 2.78 Å, all at 4.07 Å and none at 10.32 Å)", "energy_meV_per_magnetic_atom": -43}, {"order": "spins opposed in all of the Cr–Cr pairs at 2.78 Å, all at 4.07 Å and all at 10.32 Å", "energy_meV_per_magnetic_atom": -39}, {"order": "parallel spins", "energy_meV_per_magnetic_atom": 0}, {"order": "spins opposed in none of the Cr–Cr pairs at 2.78 Å, none at 4.07 Å and all at 10.32 Å", "energy_meV_per_magnetic_atom": 3.5}]}, "structure": {"cell": {"a": 2.999, "c": 12.213}, "sites": [["V", "2d", "1/3", "2/3", 0.0876], ["Cr", "2d", "1/3", "2/3", 0.4155], ["Ge", "2d", "1/3", "2/3", 0.7507], ["C", "1a", 0, 0, 0], ["C", "1b", 0, 0, 0.5]], "relaxed_in": "r²SCAN", "starting_structure": "a calculated one from the Materials Project"}, "ground_state": {"method": "r²SCAN", "program": "dft", "energy_above_hull_meV_per_atom": 18}, "notes_on_the_results": {"notes": ["By their coarse meshes of k-points, the list's energies can be several meV off.", "Spins are opposed in all of the Cr–Cr pairs at 2.69 Å and in none at 3.00 Å. The spins form (001) layers 2.1 to 10.1 Å apart, two up and two down.", "This is the lowest state found from 11 collinear starts. The list's distances and energies, per Cr, are from rougher runs with fewer k-points, on the structure relaxed from parallel spins. With the two compared states relaxed and with the full k-points, this state lies 72 meV per Cr below parallel spins. The list leaves out further states, from +29 up."]}}